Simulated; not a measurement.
{"formula": "Al2O3", "space_group": "R-3c", "property": "point defect", "of": {"defect": "Ir on Al's site"}, "method": {"name": "HSE06 supercell at one k-point, with the atoms relaxed from where r²SCAN left them after a search in PBEsol, and corrected for its size", "program": "VASP 6.6.1, with our DFT code for the band gap and the permittivities, and pydefect 0.10.1 for the correction", "known_error": "Twelve levels of V to Ni in five semiconductors, none an oxide or halide, lay 0.2 eV too near the valence band on average and up to 0.75; those tests had no relaxation in the hybrid and no 4d or 5d guest. This method failed a later check on impurities of many sorts, though it would have passed without the cases in Ge. It missed 11 of 52 measured levels, and we allowed at most a fifth. With each missed one put at a band edge, it was off by 17% of the gap on average, and a guess of mid-gap by 24%. That leaves out 54 more, which it hadn't settled or hadn't been run for. Of the 33 in hosts other than Ge it missed 2, and was off by 9%, against that guess's 24%."}, "notes": ["Charges from +4 to −4 were calculated, in a supercell of 80 atoms whose images lie 9.5 Å apart. There, at one mean-value k-point, away from Γ, VASP relaxed 48 defect structures with PBEsol, and then, with r²SCAN, the best at each charge that the defect held. A relaxation stops, often at its first step in the second functional, once it is predicted to gain under 4 meV more in the first or 8 meV in the second, and that gain is counted. One that runs out of steps may have up to 50 meV left. The size correction (after Kumagai and Oba) uses a static permittivity of 9.3 to 11.3 by axis.", "VASP then relaxed the perfect cell and nine of the defect's structures in HSE06, on the same lattice. The perfect cell's atoms hardly moved. The valence-band top is the perfect cell's highest level, moved by r²SCAN's step from its k-point to the true top, and the gap of 8.1 eV is HSE06's by our DFT code.", "Each charge's spin was chosen at a k-point that splits degenerate levels, and in PBEsol unless another came close there, so a higher one may be the true one. An electron that might trap itself beside it wasn't sought. Only the nearest neighbours are listed, so longer bonds may be left out.", "Spin–orbit coupling is left out, though it is strong in the 5d shell of Ir, so any level or spin that involves that shell is less sure.", "The remaining notes are on the crystal's structure and ground state.", "The gap in r²SCAN is typically 20 to 30% too narrow, by our tests."], "caution": "Some of these results are doubtful; see the notes after them.", "values": {"stable_charges": null, "transition_levels": null}, "structure": {"cell": {"a": 4.759, "c": 12.995}, "sites": [["Al", "12c", 0, 0, 0.1481], ["O", "18e", 0.3064, 0, 0.25]], "relaxed_in": "r²SCAN", "starting_structure": "a measured one from the Crystallography Open Database"}, "ground_state": {"method": "r²SCAN", "program": "our DFT code", "energy_above_hull_meV_per_atom": 0, "magnetic_order": "none"}, "notes_on_the_results": {"notes": ["The defect's levels aren't settled, since at a charge of −4 a run didn't finish or didn't settle. The study goes on without counting those runs of the defect, so none of the numbers below is settled.", "As the Fermi level rises through the gap, the defect's charge goes from +3 to +2, then +1, then 0, then −1, then −4. (+3/+2) lies 0.07 eV above the valence-band top and 8.02 eV below the conduction-band bottom. (+2/+1) lies 0.94 eV above the valence-band top and 7.16 eV below the conduction-band bottom. (+1/0) lies 2.31 eV above the valence-band top and 5.78 eV below the conduction-band bottom. (0/−1) lies 6.44 eV above the valence-band top and 1.65 eV below the conduction-band bottom. (−1/−4) lies 6.98 eV above the valence-band top and 1.11 eV below the conduction-band bottom. It takes more than one electron at once (negative U), and there the charge −2 lies 0.42 eV higher and −3 lies 0.67 eV higher.", "Counting from the valence-band top, the study from r²SCAN's energies, in the same gap, has (+3/+2) at 0.56 eV; (+2/+1) at 1.35 eV; (+1/0) at 2.59 eV; (0/−1) at 6.53 eV; (−1/−4) at 7.03 eV.", "At a charge of 0, it has 6 O at 2.03 Å, where Al had 6 O at 1.86 to 1.97 Å. At a charge of −1, with one unpaired electron and 77% of the atoms' spin on one Ir, it has 6 O at 2.04 to 2.27 Å, where Al had 6 O at 1.86 to 1.97 Å. At a charge of +1, with one unpaired electron and 79% of the atoms' spin on one Ir, it has 6 O at 1.96 to 2.01 Å, where Al had 6 O at 1.86 to 1.97 Å. At a charge of +2, with two unpaired electrons and 67% of the atoms' spin on one Ir, it has 6 O at 1.91 to 1.98 Å, where Al had 6 O at 1.86 to 1.97 Å. At a charge of +3, with three unpaired electrons and 57% of the atoms' spin on one Ir, it has 6 O at 1.88 to 1.95 Å, where Al had 6 O at 1.86 to 1.97 Å.", "The defect's own relaxation in HSE06 gained 0.08 eV at +4, 0.04 eV at +3, 0.05 eV at +2, 0.04 eV at +1, 0.04 eV at 0, 0.02 eV at −1, 0.04 eV at −2, 0.01 eV at −3 and 0.02 eV at −4.", "At a charge of +1 the defect can capture an electron from the conduction-band bottom, which frees 5.78 eV. Its luminescence isn't settled, since its levels aren't, so these numbers are only for information. The atoms then move, by 0.8 amu^½ Å in mass-weighted distance, and give 1.02 eV to phonons, so the emission peaks at 4.76 eV. Of that relaxation, 0.51 eV is the correction for the cell's size, mostly for the ions' polarisation beyond it. The motion and its forces are only those within the cell. By the forces that set off that motion, the phonons' mean energy is 95 meV, and so the Huang–Rhys factor is 11. That makes the band 0.74 eV wide at half its height in the cold, and 0.75 eV at 300 K. The two states' parabolas cross 5.5 eV up, which is the classical barrier to capture without light. Any error in HSE06's gap passes into these energies.", "At a charge of −4 at least one starting structure didn't settle, or rearranged the whole cell, and is left out. Where Ir has a partly filled d or f shell, its levels are less sure, since its starting structures and spins come from semilocal functionals, and a hybrid too can misplace such a shell. That near the valence-band top, and at so high a charge, (+3/+2) may not lie in the gap at all, given the error of the correction for the cell's size.", "No functional gave this defect settled charges or levels, so there are none to compare.", "Across a series of dopants on Al's site in this crystal, r²SCAN, HSE06 and DD-RSH-CAM agree on the trend of the levels that all three give as values. Among 5 dopants, 13 pairs of those levels have the same charges and lie at least 5% of the gap apart in some functional, and all three put 13 of these pairs in the same order. That leaves out any level that one of them doesn't settle, on which they may agree less. On whether a dopant can turn positive, negative, both or neither anywhere in the gap, they agree for 6 of the 6 whose stable charges all three give."]}, "run_times": {"this_property": ["Our DFT code, r²SCAN single point (10 atoms, 100 k-points): 6 s on 4 vCPUs (Intel Xeon).", "Our DFT code, HSE06 single point with band energies (10 atoms, 4×4×4 k-mesh, bands at 1 k-point): 9 s on 16 vCPUs (AMD EPYC).", "Our DFT code, r²SCAN single point with band energies (10 atoms, 6×6×6 k-mesh, bands at 4 k-points): 5 s on 4 vCPUs (Intel Xeon).", "Our DFT code, r²SCAN DFPT Γ-point phonons, permittivity and Born charges with their ground state (10 atoms, 100 k-points, further k-points of its own for the field's response): 9 s on 16 vCPUs (AMD EPYC).", "pydefect, finite-size charge corrections, 61 runs: 1 to 3 s each on 4 vCPUs (AMD EPYC), summing to 2.5 min.", "Its runs, timed or not, include those on the perfect crystal, and the semilocal search for the defect's structures."]}}